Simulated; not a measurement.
{"title": "Selective deposition: HfCl₄ [hafnium tetrachloride] on a layer of the inhibitor MeSO₃H [methanesulfonic acid] on amorphous SiO₂ with 4.1 OH per nm²", "layer": {"each_molecule_binds_by": "MeSO₃H + OH* → CH₃SO₃* + H₂O", "molecules_in_the_full_cell": 5, "molecules_per_nm2": 3.4, "note": "The layer is taken as given here, whether or not it would form and last at a process's temperature."}, "notation": "A star marks what is bound to the surface, and an inhibitor's group is written as its formula in square brackets.", "series": [{"series": "Selective deposition: HfCl₄ [hafnium tetrachloride] on a layer of MeSO₃H [methanesulfonic acid] on each surface", "what_changes": "the surface"}, {"series": "Selective deposition: each precursor on a layer of MeSO₃H [methanesulfonic acid] on amorphous SiO₂ with 4.1 OH per nm²", "what_changes": "the precursor"}, {"series": "Selective deposition: HfCl₄ [hafnium tetrachloride] on a layer of each inhibitor on amorphous SiO₂ with 4.1 OH per nm²", "what_changes": "the inhibitor"}], "method": {"slab": "The slab was cut from a glass that the learned potential PET-MAD-S 1.6 quenched from the melt, and that r²SCAN+rVV10 relaxed to zero stress. Its lower part is held, and the cut bonds there are capped with H or OH. That potential chose which silanols to condense, and annealed the top, and r²SCAN+rVV10 then chose among several forms. Learned potentials proposed the layer's packing. For this record DFT relaxed all but the 34 held atoms of the slab's 131 (Si₂₉C₅H₂₂S₅O₇₀), in a periodic cell of 12.05 by 12.04 Å at 91° (1.45 nm²) that is 27.5 Å high. Those atoms and that height are the full layer's.", "dft": "Plane-wave PAW DFT, with a cutoff of 540 eV (around which the plane waves fade out), the Γ point alone, Gaussian smearing of 0.01 eV and a dipole correction. Each gas is one molecule in a box, at the same cutoff. Structures were converged on r²SCAN+rVV10's own forces, to 0.05 eV/Å, or at worst 0.1, unless a doubt says otherwise, by our optimiser, in which a learned potential only chooses the next point. Each energy is then a single point with a search for lower electronic states, magnetic ones included. The values in HSE06-D3(BJ), optB88-vdW, rev-vdW-DF2 and ωB97M-V are such single points on r²SCAN+rVV10's structures, and not those methods' own minima or saddles.", "search": "The structures were proposed by the potential PET-MAD (PET-MAD-S 1.6, learned from r²SCAN without spin), with D3(BJ) added. For binding, the whole precursor was dropped on the layer from up to 32 starts, and the lowest were briefly annealed with the layer. A reaction's own start counts as bound too, unless the potential's way in to it has a hump that would hinder it. A lower start behind such a hump is noted, or listed as a reaction if it binds by over 1.8 eV. Each search's energies count from the lowest, in DFT, of a few forms of the layer alone, among them any lower one that it had itself made. These reactions were searched, unless a note says otherwise: the sort that is fastest on the clean face and up to two others, at the roomiest places that the layer leaves, and the likeliest of a few sorts of attack on the inhibitor. For each, the precursor was lowered into the layer from up to 32 starts, held with its bonds half made, and annealed. The lowest structures were climbed to saddles, or scanned along those bonds. Where the top was low, the precursor was also drawn back out by stages, to look for a higher point on its way in. DFT then converged the best path's top and its products, but didn't follow the path between them. A saddle has a negative curvature in DFT along the reacting bonds, and may have soft unstable motions besides. Where none was reached, the top is a structure that springs held, without the springs' energy, which can lie above or below the true saddle. Where the way in has a top too, the values are for the one whose free energy at 500 K is estimated to be higher, and each rate takes whichever is higher by its own method and temperature. A second learned potential also annealed some of the best structures, and its structure is used where DFT found that clearly lower. A lower pose or path, or another reaction altogether, may exist.", "states": "All of these are r²SCAN+rVV10's, unless a key names another method. An atom's number is its place in the cell, and a bonded neighbour is any atom within about 1.3 times the sum of the covalent radii, which at a saddle can be a mere contact. Energies count from the surface before the step, with any arriving gas far away. A slab's gap and edges are those of the whole thin slab at its k-points, surface states and underside included, so they aren't the material's own. The dipole is the whole cell's, and is positive where its positive end is on top. The room above a site is the mean distance to the inhibitors' nearest heavy atom from points 1.5, 3 and 4.5 Å above it, each counted up to 6 Å. Positions are those of the precursor and the atoms that hold it, with the vacuum along +z.", "rates": "Rates are by transition-state theory, from each named method's energies on r²SCAN+rVV10's structures, with a value for each temperature. The spread is the range of the methods' logarithms. rev-vdW-DF2 and optB88-vdW are close kin, so their agreement shows little. Gases are ideal, with their translation, rigid rotation, symmetry number and spin. Calculated vibrations are r²SCAN+rVV10's harmonic ones, of the whole molecule and of the surface's light atoms that it engages. A small imaginary one counts as real, and any under 50 cm⁻¹ is raised to that. Vibrations from the clean face are r²SCAN+rVV10's harmonic ones for the same sort of state without the inhibitor, so they leave out any entropy that crowding takes. Estimated vibrations come from a rule of ours, which turns a gas's rigid motions into soft vibrations and is fitted to calculated ones, so their prefactors are only typical ones. On 919 calculated states, most of them outside that fit, it misses the free energy's thermal part by 12% on average (about 13-fold in a rate at 280 °C), and by far more with bulky ligands, so it's shifted to match a like calculated state where there is one. Every site is taken to cover 0.2 nm², to match the calculated one, to ignore its neighbours and to trap each molecule that strikes it while it's empty. Desorption follows from that by detailed balance. “At once” marks a constant over kT/h, about 10¹³ s⁻¹, where this theory fails and no spread is given. A reaction's rate is how fast an unreacted site is converted for good, if that were its only reaction. A product can fall back until its by-product leaves, or until a further step uses it up, which is assumed to take a second. Only the time that a site spends unreacted is counted, so a rate can exceed that step's. The rate includes the wait for a molecule, so it can't exceed the collisions, and methods that all reach that limit may still differ on the barrier. Tunnelling, other conformers and a weakly bound molecule's free gliding are left out, so the spread isn't the whole error. These are single steps on an ideal face, and not rates of growth."}, "known_errors": ["This method's transition states missed our check against measurements: r²SCAN+rVV10 put 18 of 19, mostly of small molecules on silicon and metals, lower against the gas than experiments do, and was off by 0.38 eV on average (76% of their mean size, or 3.7 decades in a rate at 250 °C), and rev-vdW-DF2 by 0.30 eV (59%). A second check judged r²SCAN+rVV10's mean errors by pass marks that we fixed beforehand. Its measurements are mostly of small molecules, and its desorptions mostly of weakly bound ones, near 200 K. The 55 free-energy barriers to desorption from metals were 22% off, mostly too high, which passes, but is no better than guessing one value for all (rev-vdW-DF2 was 30% off, mostly too low, and misses). Without Au and Ag r²SCAN+rVV10's error is 32%, which would miss. The 31 on bare oxides and graphite were 18% off, which passes (rev-vdW-DF2 was 29% off, and misses). The 20 prefactors of desorption were 1.5 decades off, mostly too high, which only just passes, but is no better than guessing one value for all. The 16 free-energy barriers to a first reaction on metals were 26% off, mostly too low, which misses (rev-vdW-DF2 was 26% off, mostly too low, and misses). The 14 free-energy barriers to a layer's decomposition on metals were 51% off, mostly too high, which misses, and is no better than guessing one value for all (rev-vdW-DF2 was 50% off, and misses). The worst was four times too high, in a perfect layer that left its fragments no free site, and 3 more layers gave no value. The 10 chances that a precursor reacts at a collision were 4.2 decades off, too high in 8, which misses, and is no better than guessing one value for all (rev-vdW-DF2 was 4.0 decades off, too high in 8, and misses). About half of those references are our estimates from the dose that saturates a face, whereas the calculation is for its best site. The 12 chances that H₂ or CH₄ reacts at a collision with a metal were 1.6 decades off, too high in 12, which passes (rev-vdW-DF2 was 1.0 decades off, too high in 10, and passes). The 43 full layers' densities were 27% off, which misses. On metals the outcome was right for 42 of 43 molecules that react on heating, and 18 of 27 that leave whole, which misses. Another 5 of its slowest cases hadn't ended. No rate was checked for a precursor of Mo, Ru or Hf, on a native oxide, or for any precursor on a layer.", "The layer is one packing in a small periodic cell, on an ideal slab, and a missing molecule repeats in every cell. A real layer has a range of gaps, and boundaries and dirt, and can spread aside to make room. A co-reactant can also change it, as by hydrolysing a silane's remaining ligands. So these numbers don't say whether a real film grows. No barrier in a layer has been checked against a measurement.", "Forty cases on layers were searched again, from another seed and with twice the effort. In r²SCAN+rVV10, 76 bound states moved by 0.06 eV on average (5% of the binding), and three were lower by 0.2 to 0.9 eV. 126 reactions' tops moved by 0.15 eV (13% of their mean distance from the gas's level): 12 were lower by 0.2 to 1.3 eV, and 14 higher by 0.2 to 1.0. So the fastest rate at 250 °C moved over a hundredfold on 17 of 75 faces. Both searches share their potentials and their rules for sites, and can miss the same path.", "Outside the rates, energies are electronic ones, extrapolated to no smearing, with no zero-point, thermal or entropy terms and no spin–orbit coupling. They hold for this slab and coverage, and the slab's size wasn't varied for this case.", "These are calculated steps on ideal slabs, and no forecast of whether or where a film grows, even where the methods agree. A rule that we built on such steps called 22 of 50 published cases of selective deposition rightly (44%), where always saying “no selectivity” gets 25.", "The SiO₂ slab isn't in its lowest form. The values here count from the slab as it was prepared, unless they say otherwise."], "doubts": ["This is one patch of 1.5 nm² of one glass, whose sites differ from each other and from other patches'. It has strained small rings, and hollows about 5 Å deep."], "on_the_full_layer": {"the_layer_alone": {"room_above_the_roomiest_site_Å": 3.4, "gap_eV": {"r²SCAN+rVV10": 5.82, "HSE06-D3(BJ)": 6.9}, "band_edges_from_the_vacuum_eV": {"r²SCAN+rVV10": {"highest_filled": -7.48, "lowest_empty": -1.67}, "HSE06-D3(BJ)": {"highest_filled": -8.35, "lowest_empty": -1.44}}, "dipole_e_Å": -0.34}, "binding": {"value": {"quantity": "adsorption energy of the whole precursor, which is negative where it binds", "eV": {"r²SCAN+rVV10": -1.33, "HSE06-D3(BJ)": -1.39, "optB88-vdW": -1.27, "rev-vdW-DF2": -0.99, "ωB97M-V": -1.51}, "agreement": "The slab's 5 methods with dispersion agree on the sign, and span 0.52 eV, or 39% of r²SCAN+rVV10's value."}, "held_by": "bonding of its Hf to an inhibitor's O", "shortest_distances_Å": {"its Hf to an inhibitor's O": 2.21}, "height_of_its_Hf_above_the_undisturbed_layer's_highest_heavy_atom_Å": -0.2, "bader_charge_of_the_bound_molecule_e": -0.07}, "reactions": [{"sort": "exchange of its Cl with the face's O–H", "equation": "O–H* + HfCl₄ → O–HfCl₃* + HCl"}, {"sort": "an attack at the O that anchors the inhibitor, with a ligand going to the face's Si", "equation": "[CH₃O₃S]* + HfCl₄ → Cl* + [CH₃O₃S]HfCl₃", "outcome": "DFT converged a saddle. On the way in between the inhibitors, the potential found no hump that lay above both its own top of the reaction and a level 1.1 eV under the gas.", "doubts": ["Some of these results are doubtful; see the notes after them."], "values": [{"quantity": "energy of the saddle, from the layer and the gas apart", "eV": {"r²SCAN+rVV10": 0.01, "HSE06-D3(BJ)": -0.09, "optB88-vdW": -0.02, "rev-vdW-DF2": 0.28, "ωB97M-V": -0.22}, "agreement": "The slab's 5 methods with dispersion disagree on the sign, and span 0.50 eV."}, {"quantity": "barrier, from the bound precursor to the saddle", "eV": {"r²SCAN+rVV10": 1.34, "HSE06-D3(BJ)": 1.3, "optB88-vdW": 1.25, "rev-vdW-DF2": 1.27, "ωB97M-V": 1.29}, "agreement": "The slab's 5 methods with dispersion span 0.09 eV, or 7% of r²SCAN+rVV10's value."}, {"quantity": "reaction energy with all the products on the surface, from the layer and the gas apart", "eV": {"r²SCAN+rVV10": -0.83, "HSE06-D3(BJ)": -0.95, "optB88-vdW": -0.8, "rev-vdW-DF2": -0.58, "ωB97M-V": -0.97}, "agreement": "The slab's 5 methods with dispersion agree on the sign, and span 0.39 eV, or 47% of r²SCAN+rVV10's value."}, {"quantity": "reaction energy with its last product in the gas, from the layer and the gas apart", "eV": {"r²SCAN+rVV10": 0.28, "HSE06-D3(BJ)": 0.33, "optB88-vdW": 0.43, "rev-vdW-DF2": 0.26, "ωB97M-V": 0.31}, "agreement": "The slab's 5 methods with dispersion agree on the sign, and span 0.17 eV, or 61% of r²SCAN+rVV10's value."}], "states": [{"state": "the reaction's top", "energy_eV": 0.01, "lengths_Å": {"Hf132–O127": 2.75, "Cl133–Si72": 2.24, "Hf132–Cl133": 2.67, "O127–Si72": 1.94}, "height_of_its_Hf_above_the_undisturbed_layer's_highest_heavy_atom_Å": -1.6, "bonded_neighbours_Å": {"Si72": "O90 1.63, O60 1.64, O70 1.68, O127 1.94, Cl133 2.24", "O127": "S125 1.53, Si72 1.94", "Hf132": "O110 2.19, O126 2.24, Cl136 2.35, Cl134 2.36, Cl135 2.38, Cl133 2.67, S125 3.13", "Cl133": "Si72 2.24, Hf132 2.67"}, "bader_charges_e": {"Si72": 3.29, "O127": -1.47, "Hf132": 2.57, "Cl133": -0.71}, "gap_eV": {"r²SCAN+rVV10": 4.83, "HSE06-D3(BJ)": 5.82}, "dipole_e_Å": -0.52}, {"state": "the products on the surface", "energy_eV": -0.83, "lengths_Å": {"Hf132–O127": 2.17, "Cl133–Si72": 1.99, "Hf132–Cl133": 4.13, "O127–Si72": 4.68}, "height_of_its_Hf_above_the_undisturbed_layer's_highest_heavy_atom_Å": -0.5, "bonded_neighbours_Å": {"Si72": "O60 1.61, O90 1.62, O70 1.63, Cl133 1.99", "O127": "S125 1.51, Hf132 2.17", "Hf132": "O127 2.17, O126 2.20, O110 2.27, Cl135 2.35, Cl136 2.36, Cl134 2.36, S125 2.82", "Cl133": "Si72 1.99"}, "bader_charges_e": {"Si72": 3.29, "O127": -1.39, "Hf132": 2.59, "Cl133": -0.77}, "gap_eV": {"r²SCAN+rVV10": 5.36, "HSE06-D3(BJ)": 6.37}, "dipole_e_Å": -0.53}, {"state": "the surface without what leaves", "energy_eV": 0.28, "lengths_Å": {"Cl133–Si72": 2.03}, "bonded_neighbours_Å": {"Si72": "O60 1.61, O90 1.62, O70 1.63, Cl133 2.03", "Cl133": "Si72 2.03"}, "bader_charges_e": {"Si72": 3.29, "Cl133": -0.78}, "gap_eV": {"r²SCAN+rVV10": 5.92, "HSE06-D3(BJ)": 7.02}, "dipole_e_Å": -0.18}], "positions_Å": {"the reaction's top": "O60 7.98 5.94 13.14; O70 9.65 6.61 14.84; Si72 8.37 5.54 14.68; O90 9.06 4.06 14.74; O110 6.21 8.30 15.85; S125 5.23 5.00 14.16; O126 4.50 6.10 14.85; O127 6.54 4.98 14.95; Hf132 5.35 6.57 16.86; Cl133 7.96 6.04 16.83; Cl134 4.70 4.47 17.71; Cl135 6.03 7.34 19.01; Cl136 3.27 7.65 17.14"}, "notes_on_the_results": {"doubts": ["The surface without what leaves was built afresh from the undisturbed layer, which gave a lower form than the search's own. No path to that form was searched."]}}], "rates": {"celsius": [150, 250, 350], "gas_pressure_Pa": 10, "log10_collisions_with_a_site_per_second": [4.2, 4.1, 4.1], "the_whole_molecule": {"vibrations": "estimated", "entropy_of_adsorption_J_per_mol_K_at_250_C_and_1_bar": -207, "desorption": {"log10_prefactor_per_second_at_250_C": 18.7, "arrhenius_activation_energy_eV_at_250_C": {"r²SCAN+rVV10": 1.29, "rev-vdW-DF2": 0.95, "optB88-vdW": 1.23, "HSE06-D3(BJ)": 1.35, "ωB97M-V": 1.47}, "log10_rate_constant_per_second": {"r²SCAN+rVV10": [3.4, 6.3, 8.3], "rev-vdW-DF2": [7.4, 9.6, 11.0], "optB88-vdW": [4.1, 6.9, 8.8], "HSE06-D3(BJ)": [2.7, 5.8, 7.8], "ωB97M-V": [1.2, 4.6, 6.8], "spread": [6.2, 5.0, 4.2]}}, "log10_share_of_sites_taken_if_it_did_not_react": {"r²SCAN+rVV10": [-0.1, -2.2, -4.2], "rev-vdW-DF2": [-3.2, -5.5, -7.0], "optB88-vdW": [-0.3, -2.8, -4.7], "HSE06-D3(BJ)": [0.0, -1.7, -3.8], "ωB97M-V": [0.0, -0.6, -2.8], "spread": [3.2, 4.9, 4.2]}}, "reactions": [{"equation": "O–H* + HfCl₄ → O–HfCl₃* + HCl"}, {"equation": "[CH₃O₃S]* + HfCl₄ → Cl* + [CH₃O₃S]HfCl₃, where the inhibitor's group is in square brackets", "vibrations": "calculated and estimated", "over_its_transition_state_from_the_bound_molecule": {"log10_prefactor_per_second_at_250_C": 13.1, "arrhenius_activation_energy_eV_at_250_C": {"r²SCAN+rVV10": 1.38, "rev-vdW-DF2": 1.32, "optB88-vdW": 1.3, "HSE06-D3(BJ)": 1.35, "ωB97M-V": 1.34}, "log10_rate_constant_per_second": {"r²SCAN+rVV10": [-3.3, -0.2, 1.9], "rev-vdW-DF2": [-2.6, 0.4, 2.5], "optB88-vdW": [-2.3, 0.6, 2.6], "HSE06-D3(BJ)": [-2.9, 0.1, 2.2], "ωB97M-V": [-2.8, 0.2, 2.3], "spread": [1.0, 0.8, 0.7]}}, "log10_reverse_rate_constant_per_second": {"r²SCAN+rVV10": [2.6, 4.6, 6.0], "rev-vdW-DF2": [2.3, 4.4, 5.8], "optB88-vdW": [3.3, 5.1, 6.4], "HSE06-D3(BJ)": [2.3, 4.4, 5.8], "ωB97M-V": [3.6, 5.4, 6.7], "spread": [1.3, 1.0, 0.9]}, "log10_chance_that_a_colliding_molecule_reacts_before_it_leaves": {"r²SCAN+rVV10": [-6.7, -6.5, -6.4], "rev-vdW-DF2": [-9.9, -9.1, -8.6], "optB88-vdW": [-6.4, -6.3, -6.2], "HSE06-D3(BJ)": [-5.6, -5.6, -5.6], "ωB97M-V": [-4.0, -4.4, -4.5], "spread": [5.9, 4.7, 4.1]}, "log10_rate_per_site_per_second_if_it_were_the_only_reaction": {"r²SCAN+rVV10": [-3.4, -2.4, -2.3], "rev-vdW-DF2": [-5.8, -5.0, -4.5], "optB88-vdW": [-2.6, -2.2, -2.1], "HSE06-D3(BJ)": [-2.9, -1.5, -1.5], "ωB97M-V": [-2.8, -0.4, -0.5], "spread": [3.2, 4.6, 4.0]}}]}}, "on_the_layer_with_one_molecule_missing": {"the_layer_alone": {"room_above_the_roomiest_site_Å": 3.4, "gap_eV": {"r²SCAN+rVV10": 5.86, "HSE06-D3(BJ)": 6.96}, "band_edges_from_the_vacuum_eV": {"r²SCAN+rVV10": {"highest_filled": -7.66, "lowest_empty": -1.81}, "HSE06-D3(BJ)": {"highest_filled": -8.55, "lowest_empty": -1.59}}, "dipole_e_Å": -0.44}, "binding": {"origin": "It was proposed on the full layer, and DFT began from that layer's structures less the missing molecule, since the search here had found nothing as low.", "value": {"quantity": "adsorption energy of the whole precursor, which is negative where it binds", "eV": {"r²SCAN+rVV10": -1.24, "HSE06-D3(BJ)": -1.26, "optB88-vdW": -1.16, "rev-vdW-DF2": -0.89, "ωB97M-V": -1.41}, "agreement": "The slab's 5 methods with dispersion agree on the sign, and span 0.52 eV, or 42% of r²SCAN+rVV10's value."}, "held_by": "bonding of its Hf to an inhibitor's O", "shortest_distances_Å": {"its Hf to an inhibitor's O": 2.23}, "height_of_its_Hf_above_the_undisturbed_layer's_highest_heavy_atom_Å": -0.1, "bader_charge_of_the_bound_molecule_e": -0.06}, "reactions": [{"sort": "exchange of its Cl with the face's O–H", "equation": "O–H* + HfCl₄ → O–HfCl₃* + HCl", "outcome": "DFT converged a saddle, which in the learned potential leads from the whole precursor to the products. On the way in between the inhibitors, the potential found no hump that lay above both its own top of the reaction and a level 1.1 eV under the gas.", "values": [{"quantity": "energy of the saddle, from the layer and the gas apart", "eV": {"r²SCAN+rVV10": -0.36, "HSE06-D3(BJ)": -0.38, "optB88-vdW": -0.4, "rev-vdW-DF2": -0.11, "ωB97M-V": -0.45}, "agreement": "The slab's 5 methods with dispersion agree on the sign, and span 0.34 eV, or 94% of r²SCAN+rVV10's value."}, {"quantity": "barrier, from the bound precursor to the saddle", "eV": {"r²SCAN+rVV10": 0.88, "HSE06-D3(BJ)": 0.88, "optB88-vdW": 0.76, "rev-vdW-DF2": 0.79, "ωB97M-V": 0.96}, "agreement": "The slab's 5 methods with dispersion span 0.20 eV, or 23% of r²SCAN+rVV10's value."}, {"quantity": "that top less the same reaction's on the clean face, each from its own reactants apart, in its own cell and at its own best site, which needn't be the same one", "eV": {"r²SCAN+rVV10": 0.37, "HSE06-D3(BJ)": 0.35, "optB88-vdW": 0.29, "rev-vdW-DF2": 0.36, "ωB97M-V": 0.26}, "agreement": "The slab's 5 methods with dispersion agree on the sign, and span 0.11 eV, or 30% of r²SCAN+rVV10's value."}, {"quantity": "reaction energy with all the products on the surface, from the layer and the gas apart", "eV": {"r²SCAN+rVV10": -0.54, "HSE06-D3(BJ)": -0.56, "optB88-vdW": -0.59, "rev-vdW-DF2": -0.28, "ωB97M-V": -0.66}, "agreement": "The slab's 5 methods with dispersion agree on the sign, and span 0.38 eV, or 70% of r²SCAN+rVV10's value."}, {"quantity": "reaction energy with its last product in the gas, from the layer and the gas apart", "eV": {"r²SCAN+rVV10": -0.46, "HSE06-D3(BJ)": -0.56, "optB88-vdW": -0.52, "rev-vdW-DF2": -0.28, "ωB97M-V": -0.62}, "agreement": "The slab's 5 methods with dispersion agree on the sign, and span 0.34 eV, or 74% of r²SCAN+rVV10's value."}], "states": [{"state": "the reaction's top", "energy_eV": -0.36, "lengths_Å": {"H91–Cl128": 1.37, "Hf126–O90": 2.11, "O90–H91": 1.54, "Hf126–Cl128": 2.71}, "height_of_its_Hf_above_the_undisturbed_layer's_highest_heavy_atom_Å": -1.2, "bonded_neighbours_Å": {"O90": "Si69 1.61, Hf126 2.11", "H91": "Cl128 1.37", "Hf126": "O90 2.11, O122 2.25, Cl129 2.32, Cl127 2.35, Cl130 2.36, Cl128 2.71", "Cl128": "H91 1.37, Hf126 2.71"}, "bader_charges_e": {"O90": -1.51, "H91": 0.46, "Hf126": 2.55, "Cl128": -0.46}, "gap_eV": {"r²SCAN+rVV10": 5.18, "HSE06-D3(BJ)": 6.17}, "dipole_e_Å": -0.6}, {"state": "the products on the surface", "energy_eV": -0.54, "lengths_Å": {"H91–Cl128": 1.32, "Hf126–O90": 2.02, "O90–H91": 2.91, "Hf126–Cl128": 2.73}, "height_of_its_Hf_above_the_undisturbed_layer's_highest_heavy_atom_Å": -1.3, "bonded_neighbours_Å": {"O90": "Si69 1.59, Hf126 2.02", "H91": "Cl128 1.32", "Hf126": "O90 2.02, O122 2.24, Cl129 2.33, Cl130 2.37, Cl127 2.39, Cl128 2.73", "Cl128": "H91 1.32, Hf126 2.73"}, "bader_charges_e": {"O90": -1.52, "H91": 0.39, "Hf126": 2.56, "Cl128": -0.38}, "gap_eV": {"r²SCAN+rVV10": 5.07, "HSE06-D3(BJ)": 5.95}, "dipole_e_Å": -0.7}, {"state": "the surface without what leaves", "energy_eV": -0.46, "lengths_Å": {"Hf126–O90": 1.96}, "height_of_its_Hf_above_the_undisturbed_layer's_highest_heavy_atom_Å": -1.6, "bonded_neighbours_Å": {"O90": "Si69 1.60, Hf126 1.96", "Hf126": "O90 1.96, O122 2.27, Cl129 2.32, Cl127 2.35, Cl130 2.36"}, "bader_charges_e": {"O90": -1.49, "Hf126": 2.54}, "gap_eV": {"r²SCAN+rVV10": 5.37, "HSE06-D3(BJ)": 6.31}, "dipole_e_Å": -0.75}], "positions_Å": {"the reaction's top": "Si69 5.91 11.34 14.44; O90 7.09 10.62 15.25; H91 8.56 10.16 15.16; O122 6.82 8.10 16.01; Hf126 7.23 9.94 17.24; Cl127 8.26 8.56 18.85; Cl128 9.56 9.60 15.91; Cl129 5.04 9.99 18.01; Cl130 8.08 11.99 18.03"}}, {"sort": "an attack at the O that anchors the inhibitor, with a ligand going to the face's Si", "equation": "[CH₃O₃S]* + HfCl₄ → Cl* + [CH₃O₃S]HfCl₃"}], "rates": {"celsius": [150, 250, 350], "gas_pressure_Pa": 10, "log10_collisions_with_a_site_per_second": [4.2, 4.1, 4.1], "the_whole_molecule": {"vibrations": "estimated", "entropy_of_adsorption_J_per_mol_K_at_250_C_and_1_bar": -191, "desorption": {"log10_prefactor_per_second_at_250_C": 17.9, "arrhenius_activation_energy_eV_at_250_C": {"r²SCAN+rVV10": 1.23, "rev-vdW-DF2": 0.89, "optB88-vdW": 1.15, "HSE06-D3(BJ)": 1.26, "ωB97M-V": 1.41}, "log10_rate_constant_per_second": {"r²SCAN+rVV10": [3.2, 6.0, 7.9], "rev-vdW-DF2": [7.3, 9.3, 10.7], "optB88-vdW": [4.1, 6.8, 8.6], "HSE06-D3(BJ)": [2.9, 5.8, 7.7], "ωB97M-V": [1.1, 4.3, 6.5], "spread": [6.2, 5.0, 4.2]}}, "log10_share_of_sites_taken_if_it_did_not_react": {"r²SCAN+rVV10": [0.0, -1.9, -3.8], "rev-vdW-DF2": [-3.2, -5.2, -6.6], "optB88-vdW": [-0.3, -2.7, -4.5], "HSE06-D3(BJ)": [0.0, -1.7, -3.6], "ωB97M-V": [0.0, -0.4, -2.4], "spread": [3.2, 4.8, 4.2]}}, "reactions": [{"equation": "O–H* + HfCl₄ → O–HfCl₃* + HCl", "vibrations": "calculated and from the clean face and estimated", "over_its_transition_state_from_the_bound_molecule": {"log10_prefactor_per_second_at_250_C": 13.1, "arrhenius_activation_energy_eV_at_250_C": {"r²SCAN+rVV10": 0.87, "rev-vdW-DF2": 0.78, "optB88-vdW": 0.75, "HSE06-D3(BJ)": 0.87, "ωB97M-V": 0.95}, "log10_rate_constant_per_second": {"r²SCAN+rVV10": [2.8, 4.7, 6.1], "rev-vdW-DF2": [3.9, 5.6, 6.8], "optB88-vdW": [4.2, 5.9, 7.1], "HSE06-D3(BJ)": [2.7, 4.7, 6.1], "ωB97M-V": [1.8, 3.9, 5.4], "spread": [2.4, 2.0, 1.7]}}, "log10_reverse_rate_constant_per_second": {"r²SCAN+rVV10": [10.9, 11.3, 11.5], "rev-vdW-DF2": [11.0, 11.3, 11.5], "optB88-vdW": [10.8, 11.2, 11.4], "HSE06-D3(BJ)": [11.0, 11.3, 11.5], "ωB97M-V": [10.6, 11.0, 11.2], "spread": [0.4, 0.3, 0.3]}, "desorption_of_its_by_product": "at once", "log10_chance_that_a_colliding_molecule_reacts_before_it_leaves": {"r²SCAN+rVV10": [-0.6, -1.3, -1.8], "rev-vdW-DF2": [-3.5, -3.7, -3.9], "optB88-vdW": [-0.3, -0.9, -1.5], "HSE06-D3(BJ)": [-0.4, -1.1, -1.7], "ωB97M-V": [-0.1, -0.6, -1.1], "spread": [3.4, 3.1, 2.8]}, "log10_rate_per_site_per_second_if_it_were_the_only_reaction": {"r²SCAN+rVV10": [2.7, 2.8, 2.2], "rev-vdW-DF2": [0.7, 0.4, 0.2], "optB88-vdW": [3.7, 3.2, 2.6], "HSE06-D3(BJ)": [2.7, 3.0, 2.4], "ωB97M-V": [1.8, 3.4, 2.9], "spread": [3.0, 3.0, 2.7]}}, {"equation": "[CH₃O₃S]* + HfCl₄ → Cl* + [CH₃O₃S]HfCl₃, where the inhibitor's group is in square brackets", "vibrations": "calculated and estimated", "over_its_transition_state_from_the_bound_molecule": {"log10_prefactor_per_second_at_250_C": 12.6, "log10_rate_constant_per_second": {"r²SCAN+rVV10": [-0.3, 2.2, 3.9], "rev-vdW-DF2": [0.1, 2.5, 4.1], "optB88-vdW": [0.1, 2.5, 4.1], "HSE06-D3(BJ)": [-1.7, 1.0, 2.9], "ωB97M-V": [-0.2, 2.2, 3.9], "spread": [1.8, 1.5, 1.2]}}, "log10_rate_per_site_per_second_if_it_were_the_only_reaction": {"r²SCAN+rVV10": [-0.3, 0.3, 0.0], "rev-vdW-DF2": [-3.1, -2.8, -2.5], "optB88-vdW": [-0.2, -0.2, -0.3], "HSE06-D3(BJ)": [-1.8, -0.7, -0.8], "ωB97M-V": [-0.6, 1.8, 1.5], "spread": [2.9, 4.6, 4.0]}}]}}, "run_times": ["annealing of the layer with the learned potential PET-MAD and D3(BJ), 2 runs (125 to 131 atoms): 512 to 549 s each on 16 vCPUs (AMD EPYC).", "search for the precursor's poses on the layer with the learned potential PET-MAD and D3(BJ), 2 runs (130 to 136 atoms): 562 to 875 s each on 16 vCPUs (AMD EPYC, Intel Xeon).", "search for the precursor's reaction in the layer with the learned potential PET-MAD and D3(BJ), 4 runs (130 to 136 atoms): 2,134 to 3,647 s each on 16 vCPUs (AMD EPYC, Intel Xeon).", "r²SCAN+rVV10 relaxation of a molecule in the DFT code, with the learned potential PET-MAD choosing the steps, 4 runs (2 to 12 atoms): 15 to 59 s each on 8 vCPUs (AMD EPYC).", "r²SCAN+rVV10 single point of a molecule in the DFT code, with a search for lower electronic states, 4 runs (2 to 12 atoms): 16 to 86 s each on 8 vCPUs (AMD EPYC).", "r²SCAN+rVV10 relaxation, with the learned potential PET-MAD choosing the steps, 24 runs (118 to 136 atoms): 28 to 291 s each on 16 vCPUs (AMD EPYC, Intel Xeon).", "anneals by molecular dynamics, and relaxations with a learned potential, and not DFT, 7 runs (130 to 136 atoms): 114 to 205 s each on one shared H100.", "r²SCAN+rVV10 single point, with a search for lower electronic states, 18 runs (118 to 136 atoms): 67 to 233 s each on 16 vCPUs (AMD EPYC, Intel Xeon).", "r²SCAN+rVV10 search for a saddle in the DFT code, with the learned potential PET-MAD choosing the steps, 6 runs (130 to 136 atoms): 101 to 171 s each on 16 vCPUs (AMD EPYC).", "rev-vdW-DF2 single point, with a search for lower electronic states, 4 runs (124 to 131 atoms): 57 to 94 s each on 16 vCPUs (AMD EPYC).", "optB88-vdW single point, with a search for lower electronic states, 4 runs (124 to 131 atoms): 59 to 95 s each on 16 vCPUs (AMD EPYC).", "HSE06-D3(BJ) single point, with a search for lower electronic states, 2 runs (125 to 131 atoms): 14 to 17 s each on one H200.", "ωB97M-V single point, with a search for lower electronic states, 2 runs (125 to 131 atoms): 35 to 37 s each on one H200.", "rev-vdW-DF2 single point of a molecule in the DFT code, with a search for lower electronic states, 4 runs (2 to 12 atoms): 15 to 59 s each on 8 vCPUs (AMD EPYC).", "optB88-vdW single point of a molecule in the DFT code, with a search for lower electronic states, 4 runs (2 to 12 atoms): 11 to 62 s each on 8 vCPUs (AMD EPYC).", "HSE06-D3(BJ) single point of a molecule in the DFT code, with a search for lower electronic states, 2 runs (2 to 5 atoms): 14 to 31 s each on 8 vCPUs (AMD EPYC).", "ωB97M-V single point of a molecule in the DFT code, with a search for lower electronic states, 2 runs (2 to 5 atoms): 35 to 54 s each on 8 vCPUs (AMD EPYC).", "HSE06-D3(BJ) single point of a molecule in the DFT code, with a search for lower electronic states (12 atoms): 11 s on one H200.", "ωB97M-V single point of a molecule in the DFT code, with a search for lower electronic states (12 atoms): 19 s on one H200.", "rev-vdW-DF2 single points on 7 structures in the DFT code, with a search for lower electronic states, 2 runs (130 to 136 atoms): 431 to 587 s each on 16 vCPUs (AMD EPYC).", "optB88-vdW single points on 7 structures in the DFT code, with a search for lower electronic states, 2 runs (130 to 136 atoms): 515 to 557 s each on 16 vCPUs (AMD EPYC).", "HSE06-D3(BJ) single points on 7 structures in the DFT code, with a search for lower electronic states, 2 runs (130 to 136 atoms): 89 to 112 s each on one H200.", "ωB97M-V single points on 7 structures in the DFT code, with a search for lower electronic states (136 atoms): 243 s on one H200.", "r²SCAN+rVV10 force constants by finite differences in the DFT code, 6 runs (125 to 136 atoms): 430 to 2,934 s each on 16 vCPUs (AMD EPYC, Intel Xeon).", "r²SCAN+rVV10 force constants by finite differences in the DFT code (5 atoms): 127 s on 8 vCPUs (AMD EPYC).", "HSE06-D3(BJ) single point of a molecule in the DFT code, with a search for lower electronic states (12 atoms): 11 s on one H100.", "ωB97M-V single point of a molecule in the DFT code, with a search for lower electronic states (12 atoms): 28 s on one H100.", "ωB97M-V single points on 7 structures in the DFT code, with a search for lower electronic states (130 atoms): 290 s on one H100.", "HSE06-D3(BJ) single point, with a search for lower electronic states, 2 runs (124 to 130 atoms): 281 to 792 s each on 16 vCPUs (AMD EPYC, Intel Xeon).", "ωB97M-V single point, with a search for lower electronic states, 2 runs (124 to 130 atoms): 737 to 1,708 s each on 16 vCPUs (AMD EPYC, Intel Xeon)."]}